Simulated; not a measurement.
{"formula": "Ti6TaIr5", "space_group": "Cmmm", "property": "plasma frequency and Fermi velocity", "method": {"name": "r²SCAN", "program": "The DFT code and BoltzTraP2 26.3.1", "known_error": "In our tests on 28 metals, its plasma frequencies missed the measured ones by 13% in the median and were mostly too high, most of all in the magnets Fe and FeSn, at 1.7 and 2.6 times the measured."}, "notes": ["BoltzTraP2 interpolated the bands from 478 irreducible k-points. The sums over the Fermi surface are at 300 K, without spin–orbit coupling. The plasma frequency is Drude's, unscreened. All electrons are taken to have one mean free path λ, which isn't calculated. Correlations that make electrons heavier are left out."], "values": {"plasma_frequency_eV": 4.1, "rms_fermi_velocity_1e5_m_per_s": 4.63, "resistivity_times_mean_free_path_1e-16_ohm_m2": 14.1, "lowest_plasma_frequency_eV": 3.21, "highest_plasma_frequency_eV": 5.39, "resistivity_times_mean_free_path_along_best_axis_1e-16_ohm_m2": 8.12, "resistivity_times_mean_free_path_along_worst_axis_1e-16_ohm_m2": 23.3}, "structure": {"cell": {"a": 4.326, "b": 12.977, "c": 6.457}, "sites": [["Ti", "4k", 0, 0, 0.2495], ["Ti", "8n", 0, 0.3328, 0.2475], ["Ta", "2b", 0.5, 0, 0], ["Ir", "2c", 0.5, 0, 0.5], ["Ir", "4i", 0, 0.1693, 0], ["Ir", "4j", 0, 0.1669, 0.5]], "relaxed_in": "r²SCAN", "starting_structure": "a calculated one from the Alexandria database"}, "ground_state": {"method": "r²SCAN", "program": "dft", "energy_above_hull_meV_per_atom": 26, "magnetic_order": "none"}, "notes_on_the_results": {"notes": ["The plasma frequency is 5.39 eV along c, 3.33 along a and 3.21 along b, with a root mean square of 4.10. On their own k-mesh, these sums have 0.45 states per eV and atom at the Fermi level.", "The resistivity times λ is 8.12 × 10⁻¹⁶ Ω m² along c, 21.4 along a and 23.3 along b, with a harmonic mean of 14.1."]}, "run_times": {"this_property": ["r²SCAN single point with band energies, 5 runs (12 atoms, 240 k-points): from 11 s (bands at 88 k-points) to 22 s (bands at 320 k-points) on 16 vCPUs (AMD EPYC), summing to 92 s.", "BoltzTraP2, band interpolation and Boltzmann transport, 3 runs (12 atoms, 10 bands): from 3 s (88 irreducible k-points) to 5 s (478 irreducible k-points) on 4 vCPUs (Intel Xeon), summing to 12 s.", "Together these used 25 vCPU-minutes."]}}